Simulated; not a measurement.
{"formula": "AlAs", "space_group": "P6_3mc", "property": "dielectric response", "method": {"name": "r²SCAN perturbation theory, at 0 K", "program": "dft", "known_error": "In our tests against measurements, in r²SCAN, electronic permittivities of main-group and closed-shell compounds were typically 4% too high (65 crystals), and static ones under 20 were 4% off (85, mostly measured at room temperature)."}, "notes": ["The indices and the reflectance, at normal incidence, hold well below the gap and above the vibrations, and the polarisability is by Clausius and Mossotti's relation. A single permittivity is a mean over directions, and the single index and the reflectance follow from the mean electronic permittivity. The principal indices are listed lowest first, and the birefringence is their spread.", "Tensors have x along a and y in the plane of a and b, and a Born tensor is that of the atom at its site's listed position, with a row for each direction of the field.", "The listed frequencies are harmonic, at Γ and transverse, with each degenerate set given once. Stability away from Γ wasn't calculated.", "The static permittivity is for a cell that keeps its shape, so it leaves out any part from a piezoelectric strain.", "The remaining notes are on the crystal's structure and ground state.", "The gap in r²SCAN is typically 20 to 30% too narrow, by our tests."], "caution": "Some of these results are doubtful; see the notes after them.", "structure": {"cell": {"a": 4.007, "c": 6.586}, "sites": [["Al", "2b", "1/3", "2/3", 0], ["As", "2b", "1/3", "2/3", 0.3744]], "relaxed_in": "r²SCAN", "starting_structure": "a calculated one from the Alexandria database"}, "values": {"static_permittivity": 10.2, "electronic_permittivity": 8.2, "ionic_permittivity": 2.01, "refractive_index": 2.86, "principal_refractive_indices": [2.846, 2.846, 2.902], "birefringence": 0.056, "reflectance_below_the_gap": 0.233, "electronic_polarisability_Å3_per_formula_unit": 7.72, "static_permittivity_tensor": [[10.0, 0, 0], [0, 10.0, 0], [0, 0, 10.7]], "electronic_permittivity_tensor": [[8.1, 0, 0], [0, 8.1, 0], [0, 0, 8.42]], "born_charges_e": [{"site": "Al", "mean": 2.17, "tensor": [[2.11, 0, 0], [0, 2.11, 0], [0, 0, 2.27]]}, {"site": "As", "mean": -2.17, "tensor": [[-2.11, 0, 0], [0, -2.11, 0], [0, 0, -2.27]]}], "infrared_active_frequencies_cm-1": [354, 357], "permittivity_that_each_adds": [0.75, 1.27], "other_optical_frequencies_cm-1": [77, 216, 344, 366], "highest_polar_longitudinal_frequency_cm-1": 398}, "measured": ["Measured on AlAs (F-43m): electronic permittivity 8.16 (300 K).", "Measured on AlAs (phase not stated): electronic permittivity 8.16 (printed as refractive index squared).", "Measured on AlAs (zinc blende, F-43m): highest zone-centre phonon 363 cm⁻¹ (Raman).", "Measured on AlAs (F-43m): refractive index 2.97 (at 900 nm).", "Measured on AlAs (sphalerite, F-43m): refractive index 3.2 (at 540 nm).", "Measured on AlAs (zincblende, F-43m): refractive index 3.3 (wavelength between 540 and 590 nm).", "Measured on AlAs (zincblende, F-43m): static permittivity 10.1 (300 K).", "Measured on AlAs (zincblende, F-43m): static permittivity 10.1 (298 K).", "Measured on AlAs (zincblende, F-43m): static permittivity 10.06.", "Measured on AlAs (zincblende, F-43m): zone-centre LO phonon 402 cm⁻¹.", "Measured on AlAs (F-43m): zone-centre LO phonon 404 cm⁻¹ (300 K)."], "ground_state": {"method": "r²SCAN", "program": "dft", "energy_above_hull_meV_per_atom": 6, "magnetic_order": "none"}, "notes_on_the_results": {"notes": ["The k-mesh may be coarse for the vibrations. It wasn't refined further, since a small error in their forces would change the static permittivity by under 4%.", "Of the 2.01 that the ions add to the mean permittivity, 1.27 comes from the vibration at 357 cm⁻¹ (kinetic energy 74% Al and 26% As) and 0.75 from that at 354 cm⁻¹ (74% Al and 26% As). The polar vibrations' mean frequency, weighted by what each adds and taken over inverse squares, is 355 cm⁻¹.", "The lowest optical vibration's kinetic energy is 75% As and 25% Al, and the highest one's 98% Al.", "The remaining notes are on the crystal's structure and ground state.", "The crystal lies 6 meV per atom above another structure of this formula, a measured one (COD 1540257) in space group F-43m."]}, "run_times": {"this_property": ["r²SCAN DFPT Γ-point phonons, permittivity and Born charges with their ground state (4 atoms, 196 k-points, 600-point k-mesh for the density and further k-points of its own for the field's response): 38 s on 4 vCPUs (AMD EPYC)."]}}